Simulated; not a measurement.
{"material": "amorphous SiO₂/largely crystalline HfO₂ with an oxide layer of 50% Ca and 50% Zr", "family": "dipole layers between amorphous silica and largely crystalline hafnia", "design": {"dopant": "Zr", "codopant": "Ca", "share": 50}, "added_cations_1e14_per_cm2": {"Ca": 3.63, "Zr": 3.63}, "method": "Learned potentials made this structure. NEP89 quenched the two films, and PET-MAD relaxed them, and then, with every mass set to 25 u, melted the middle of the stack at 5000 K, held it at 3200 K for 4.5 ps, cooled it to 1400 K in 9 ps and then to 100 K, and relaxed it. r²SCAN at 500 eV (PAW, Γ point, dipole correction) then relaxed it for up to 12 steps, towards 0.12 eV/Å. Atoms tagged 0 stayed where the potentials put them, and those tagged 2 moved as one body. The undoped stacks' and crystalline oxides' values were calculated beforehand in the DFT code, with the same PAW files. A threshold shift is the vacuum step of a blank, which is the same stack with a layer of HfO₂, less this stack's.", "check_against_measurements": "This method missed its check: for six elements, differences between mean shifts were 0.32 V off, where 0.25 was allowed and predicting no change gives 0.44. That supports a large change's direction, and not its size. The other quantities are unchecked. No measured shift was compared for Ca. No measured shift was compared for Zr.", "limits": "There is no silicon channel, gate metal or fixed charge, and the layer was put at the interface by hand. The potentials have no explicit long-range electrostatics. PET-MAD's energies favour large dipoles more than r²SCAN's do, so it probably exaggerates differences between layers. The slab's free faces can set its gap. The melt's height is fixed by an assumed volume for each oxide, which the added thickness mostly repeats.", "note": "This is one small glass. Its step scatters from glass to glass by 0.6 to 1.2 V, depending on the layer, so only the mean of many is a prediction. A state's shares are as the DFT code divides it among the atoms, and another division would give other shares.", "zero_of_the_shifts": "The blank only adds HfO₂ to HfO₂, which should shift nothing, yet its vacuum step lies 0.26 ± 0.05 V from that of the stack with no layer, for an unknown cause. So the zero of these shifts is unsure by about that much, and those from the blank were mostly more negative than the measured ones.", "threshold_shift_of_all_cells_V": {"mean": -0.482, "standard_error": 0.075, "cells": 127, "mean_from_the_stack_with_no_layer": -0.213}, "r2SCAN": {"vacuum_step_hafnia_less_silica_eV": -1.385, "slab_gap_eV": 3.693, "highest_filled_state_shares": {"O": 0.94, "Si": 0.05, "Hf": 0.0, "Ca": 0.01, "Zr": 0.0}, "lowest_empty_state_shares": {"O": 0.4, "Si": 0.0, "Hf": 0.56, "Ca": 0.0, "Zr": 0.04}, "threshold_shift_V": -0.259, "largest_force_left_eV_per_angstrom": 0.102, "dopants": {"Ca": {"effective_coordination_number": 5.04, "oxygen_bond_angstrom": 2.342, "share_of_its_oxygens_on_Si": 0.65, "share_of_its_oxygens_on_Hf": 0.55}, "Zr": {"effective_coordination_number": 5.57, "oxygen_bond_angstrom": 2.093, "share_of_its_oxygens_on_Si": 0.29, "share_of_its_oxygens_on_Hf": 0.76}}, "Si_O_Si_bridges": 41, "oxygens_on_one_Si": 14, "O_O_bonds": 0}, "structure_from_the_learned_potentials": {"cell_angstrom": [10.5, 10.5, 29.0], "elements": "O O O O O O Si Si Si O O O Si O Si Si Si Si O O O O O Si O O O Si O O Si O O O Si O O O Si O O Si O O O O O Si Si O Si O O O O O Si O O Si O Si O Si Si Si O O Si O O O O Hf Hf O Hf Hf O O Hf O O O Hf O O O O O O O Hf O Hf O O O O O Hf Hf O O O Hf Hf Hf O Hf O Hf O O O Hf O Hf O O O O O Hf O O O O O Hf O O Hf O Hf O O O Hf O O Hf Hf O O Ca Zr O O Ca Ca O Zr O O Zr O O Ca O O Zr O O", "tags": "11001100000011010001100001110101101101101100000100001011100001010101011112222112122221212122212121222122211211112112121221211112221211111111221211111111111111111111", "positions_angstrom": [[7.201, 8.318, 12.476], [2.744, 6.007, 10.752], [2.245, 6.961, 6.002], [9.739, 0.756, 5.216], [1.813, 0.615, 11.073], [5.988, 10.261, 10.58], [4.377, 3.445, 6.784], [8.325, 4.834, 6.564], [2.793, 5.748, 6.931], [3.972, 4.904, 6.152], [1.731, 2.239, 8.854], [9.006, 8.667, 5.544], [7.265, 0.637, 15.477], [2.471, 6.879, 16.405], [6.05, 4.673, 8.792], [6.024, 3.054, 14.099], [5.438, 9.182, 6.62], [8.047, 7.608, 6.341], [8.058, 1.578, 6.987], [3.59, 2.358, 10.857], [4.188, 7.83, 10.822], [2.16, 9.079, 7.753], [0.265, 2.458, 6.792], [9.608, 6.411, 8.575], [4.755, 3.789, 8.344], [6.733, 4.017, 10.137], [9.196, 9.413, 20.048], [0.966, 9.756, 11.342], [3.973, 8.956, 5.945], [6.626, 5.97, 11.921], [6.451, 1.424, 6.864], [7.047, 3.544, 12.895], [0.528, 9.275, 17.934], [10.213, 9.863, 7.423], [6.895, 6.947, 13.223], [8.139, 6.223, 13.976], [1.187, 9.284, 5.346], [5.488, 6.096, 9.41], [3.924, 2.879, 12.328], [9.506, 5.06, 7.677], [9.102, 6.325, 10.068], [9.177, 6.311, 15.198], [5.422, 9.258, 8.263], [1.712, 4.614, 7.403], [3.032, 2.526, 6.67], [6.487, 8.022, 6.214], [5.645, 2.652, 6.152], [3.926, 6.584, 9.738], [9.346, 2.083, 6.126], [3.34, 6.514, 8.243], [2.411, 8.58, 6.217], [6.914, 4.845, 7.411], [2.655, 2.984, 13.29], [8.411, 7.38, 7.95], [0.372, 9.418, 9.875], [10.342, 10.174, 12.41], [2.645, 1.42, 9.946], [0.404, 7.352, 8.346], [8.251, 6.157, 5.627], [1.647, 2.975, 7.425], [6.047, 0.08, 6.061], [2.932, 7.261, 11.852], [5.942, 1.275, 8.397], [6.354, 4.404, 11.682], [10.173, 9.781, 5.802], [5.247, 0.07, 9.229], [8.738, 3.546, 5.643], [3.654, 0.401, 9.223], [0.667, 8.96, 8.367], [4.755, 4.229, 11.964], [1.853, 8.484, 11.862], [5.04, 1.975, 13.241], [0.243, 6.401, 14.83], [2.106, 4.451, 22.252], [9.103, 4.445, 22.258], [0.354, 0.31, 21.96], [0.359, 7.034, 23.353], [7.39, 8.019, 19.672], [7.362, 9.331, 18.18], [7.357, 5.56, 21.973], [0.377, 2.796, 19.636], [7.357, 0.311, 21.967], [5.608, 5.891, 23.784], [0.338, 3.031, 21.769], [3.855, 1.782, 23.353], [2.024, 4.166, 20.042], [2.104, 0.642, 23.77], [7.378, 4.088, 18.14], [5.603, 3.079, 23.737], [2.069, 9.381, 20.127], [2.114, 8.334, 23.716], [3.873, 8.284, 21.765], [0.35, 1.783, 23.352], [5.612, 1.681, 19.93], [3.864, 7.037, 23.352], [2.303, 1.163, 16.171], [9.11, 8.332, 23.73], [3.819, 9.489, 18.093], [2.11, 5.895, 23.776], [2.098, 3.081, 23.719], [5.609, 9.696, 22.248], [0.475, 8.028, 19.582], [9.106, 0.636, 23.778], [3.859, 0.311, 21.958], [5.614, 8.333, 23.728], [7.345, 2.766, 19.702], [3.805, 8.234, 19.67], [5.609, 4.446, 22.261], [5.449, 6.962, 19.632], [3.846, 2.899, 19.634], [7.775, 0.139, 14.005], [0.68, 7.877, 16.144], [5.601, 0.636, 23.776], [4.01, 1.549, 18.065], [2.118, 1.657, 19.674], [7.353, 1.783, 23.36], [5.65, 4.19, 20.129], [9.105, 9.696, 22.251], [3.871, 4.448, 18.264], [9.112, 5.889, 23.782], [3.863, 3.032, 21.772], [6.044, 10.337, 16.118], [3.861, 5.558, 21.968], [2.195, 0.43, 18.031], [2.322, 6.903, 19.306], [9.123, 4.199, 20.076], [0.267, 6.644, 17.897], [9.097, 3.08, 23.736], [7.351, 3.029, 21.775], [2.107, 9.7, 22.245], [9.195, 6.928, 19.859], [0.356, 5.557, 21.967], [5.731, 5.392, 18.38], [0.284, 4.082, 18.008], [9.091, 5.461, 18.404], [8.999, 7.757, 15.976], [0.638, 9.526, 15.076], [7.414, 6.64, 18.125], [9.881, 0.223, 14.253], [7.38, 1.413, 18.109], [0.353, 8.282, 21.767], [7.362, 7.036, 23.359], [2.013, 5.329, 17.869], [7.363, 8.281, 21.77], [3.223, 6.743, 13.339], [5.989, 10.139, 12.672], [3.992, 5.943, 15.104], [0.224, 1.406, 18.004], [8.908, 5.11, 16.254], [6.704, 8.0, 16.309], [9.001, 2.903, 16.421], [5.11, 4.198, 14.755], [9.096, 0.2, 18.424], [10.457, 2.122, 14.693], [9.107, 1.646, 19.914], [5.597, 0.272, 18.397], [5.702, 7.104, 14.316], [8.752, 0.526, 16.193], [7.314, 7.669, 10.267], [5.085, 6.357, 16.738], [6.912, 2.26, 15.239], [1.868, 2.692, 15.09], [2.4, 4.378, 15.994], [5.615, 9.469, 20.092]]}, "structure_after_r2SCAN": {"cell_angstrom": [10.5, 10.5, 29.0], "elements": "O O O O O O Si Si Si O O O Si O Si Si Si Si O O O O O Si O O O Si O O Si O O O Si O O O Si O O Si O O O O O Si Si O Si O O O O O Si O O Si O Si O Si Si Si O O Si O O O O Hf Hf O Hf Hf O O Hf O O O Hf O O O O O O O Hf O Hf O O O O O Hf Hf O O O Hf Hf Hf O Hf O Hf O O O Hf O Hf O O O O O Hf O O O O O Hf O O Hf O Hf O O O Hf O O Hf Hf O O Ca Zr O O Ca Ca O Zr O O Zr O O Ca O O Zr O O", "tags": "11001100000011010001100001110101101101101100000100001011100001010101011112222112122221212122212121222122211211112112121221211112221211111111221211111111111111111111", "positions_angstrom": [[7.518, 8.546, 12.23], [2.825, 6.094, 10.796], [2.245, 6.961, 6.002], [9.739, 0.756, 5.216], [1.894, 0.694, 11.079], [5.963, 10.293, 10.578], [4.377, 3.445, 6.784], [8.325, 4.834, 6.564], [2.793, 5.748, 6.931], [3.972, 4.904, 6.152], [1.731, 2.239, 8.854], [9.006, 8.667, 5.544], [7.581, 0.964, 15.306], [2.89, 7.294, 16.237], [6.05, 4.673, 8.792], [6.234, 3.318, 13.975], [5.438, 9.182, 6.62], [8.047, 7.608, 6.341], [8.058, 1.578, 6.987], [3.708, 2.426, 10.799], [4.214, 7.963, 10.657], [2.16, 9.079, 7.753], [0.265, 2.458, 6.792], [9.608, 6.411, 8.575], [4.755, 3.789, 8.344], [6.883, 4.1, 10.068], [9.632, 9.828, 19.815], [1.016, 9.849, 11.305], [3.973, 8.956, 5.945], [6.783, 6.183, 11.827], [6.451, 1.424, 6.864], [7.263, 3.787, 12.782], [0.937, 9.658, 17.696], [10.213, 9.863, 7.423], [7.218, 7.214, 13.04], [8.5, 6.537, 13.773], [1.187, 9.284, 5.346], [5.5, 6.102, 9.397], [4.119, 3.064, 12.205], [9.506, 5.06, 7.677], [9.091, 6.344, 10.058], [9.588, 6.711, 14.946], [5.422, 9.258, 8.263], [1.712, 4.614, 7.403], [3.032, 2.526, 6.67], [6.487, 8.022, 6.214], [5.645, 2.652, 6.152], [3.959, 6.624, 9.711], [9.346, 2.083, 6.126], [3.34, 6.514, 8.243], [2.411, 8.58, 6.217], [6.914, 4.845, 7.411], [2.861, 3.276, 13.16], [8.411, 7.38, 7.95], [0.413, 9.48, 9.853], [10.388, 10.297, 12.339], [2.706, 1.485, 9.939], [0.404, 7.352, 8.346], [8.251, 6.157, 5.627], [1.647, 2.975, 7.425], [6.047, 0.08, 6.061], [3.041, 7.434, 11.781], [5.942, 1.275, 8.397], [6.544, 4.614, 11.578], [10.173, 9.781, 5.802], [5.232, 0.077, 9.223], [8.738, 3.546, 5.643], [3.65, 0.427, 9.188], [0.667, 8.96, 8.367], [4.938, 4.401, 11.794], [1.907, 8.588, 11.827], [5.247, 2.219, 13.157], [0.651, 6.813, 14.576], [2.541, 4.876, 22.006], [9.538, 4.87, 22.012], [0.789, 0.735, 21.715], [0.794, 7.46, 23.108], [7.815, 8.418, 19.439], [7.798, 9.72, 17.957], [7.792, 5.985, 21.728], [0.789, 3.185, 19.4], [7.792, 0.736, 21.721], [6.043, 6.316, 23.539], [0.773, 3.456, 21.524], [4.29, 2.207, 23.107], [2.434, 4.6, 19.774], [2.539, 1.067, 23.524], [7.81, 4.476, 17.884], [6.038, 3.504, 23.492], [2.496, 9.818, 19.873], [2.549, 8.76, 23.471], [4.308, 8.709, 21.519], [0.785, 2.208, 23.106], [6.039, 2.086, 19.705], [4.299, 7.462, 23.107], [2.69, 1.569, 15.99], [9.544, 8.757, 23.484], [4.246, 9.882, 17.864], [2.545, 6.32, 23.53], [2.532, 3.506, 23.474], [6.044, 10.122, 22.003], [0.897, 8.44, 19.352], [9.54, 1.062, 23.532], [4.293, 0.736, 21.713], [6.049, 8.758, 23.482], [7.77, 3.168, 19.466], [4.228, 8.635, 19.438], [6.044, 4.871, 22.015], [5.868, 7.372, 19.384], [4.29, 3.293, 19.394], [8.053, 0.433, 13.851], [1.108, 8.262, 15.919], [6.035, 1.061, 23.53], [4.433, 1.941, 17.844], [2.551, 2.086, 19.454], [7.788, 2.208, 23.114], [6.097, 4.6, 19.891], [9.54, 10.121, 22.005], [4.31, 4.842, 18.044], [9.547, 6.314, 23.536], [4.298, 3.457, 21.526], [6.377, 10.667, 15.974], [4.296, 5.984, 21.722], [2.621, 0.815, 17.843], [2.738, 7.322, 19.109], [9.544, 4.61, 19.841], [0.692, 7.038, 17.685], [9.531, 3.505, 23.49], [7.786, 3.455, 21.529], [2.542, 10.126, 21.999], [9.621, 7.338, 19.633], [0.79, 5.982, 21.722], [6.164, 5.788, 18.151], [0.691, 4.458, 17.778], [9.525, 5.868, 18.175], [9.405, 8.163, 15.714], [1.064, 9.939, 14.895], [7.844, 7.033, 17.907], [10.2, 0.559, 14.144], [7.795, 1.818, 17.882], [0.788, 8.707, 21.522], [7.796, 7.462, 23.114], [2.412, 5.7, 17.725], [7.798, 8.706, 21.524], [3.511, 7.04, 13.253], [6.24, 10.272, 12.658], [4.323, 6.292, 14.976], [0.657, 1.779, 17.799], [9.35, 5.531, 16.035], [7.115, 8.359, 16.098], [9.217, 3.332, 16.175], [5.376, 4.503, 14.614], [9.518, 0.603, 18.197], [10.753, 2.468, 14.542], [9.523, 2.048, 19.688], [6.01, 0.662, 18.176], [6.048, 7.485, 14.131], [9.084, 0.875, 16.0], [7.343, 7.826, 10.106], [5.514, 6.746, 16.535], [7.178, 2.57, 15.101], [2.144, 3.096, 14.979], [2.773, 4.798, 15.838], [6.039, 9.876, 19.857]]}, "run_times": ["melt and quench of 2 cells with the learned potential PET-MAD, 64 runs (164 atoms): 1,963 to 5,732 s each on 4 vCPUs (AMD EPYC, Intel Xeon).", "r²SCAN relaxation, 127 runs (164 atoms): 104 to 916 s each on 16 vCPUs (AMD EPYC, Intel Xeon).", "HSE06 single point, 4 runs (164 atoms): 477 to 692 s each on 16 vCPUs (AMD EPYC, Intel Xeon)."]}